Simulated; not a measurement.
{"formula": "Sc8PSe4S3", "space_group": "R-3m", "property": "relaxed structure and formation energy", "method": {"name": "r²SCAN", "program": "dft", "known_error": "On compounds other than oxides and halides in our tests, it missed measured formation enthalpies by 0.06 eV per atom and volumes by 1.6% on average. Its competing phases and elements may have used any of our builds. Put on one zero, their energies agreed within 0.13 meV per atom in nine of ten, but about one magnetic run in fifty ended in another state."}, "notes": ["A learned potential took the relaxation's first steps, and DFT finished it. No distortion of lower symmetry was looked for, except any that an order of spins or orbitals brings, so the crystal may be unstable against one.", "The hull is built from a list of measured and predicted phases of these elements, in the same method. Most of those were relaxed by a learned potential and then loosely by DFT, which in a few left the potential's cell as it was.", "In our tests the cohesive energies of 22 transition metals missed by 0.4 eV per atom on average, and a compound carries its elements' errors in proportion.", "The states at the Fermi level are averaged over about 0.1 eV.", "A label such as Sc1 counts that element's sites, in the structure's order.", "The formation energy is relative to hcp Sc (ferromagnetic in r²SCAN, unlike the real metal; the moments lower that metal by about 40 meV per Sc atom), black P (measured enthalpies usually start from red P or else from white P, which lies higher), trigonal Se and orthorhombic S₈.", "Our list of phases has no other structure of this formula, so none was compared."], "structure": {"cell": {"a": 7.534, "c": 18.726}, "sites": [["Sc", "6c", 0, 0, 0.2594], ["Sc", "18h", 0.1644, 0.8356, 0.074], ["P", "3a", 0, 0, 0], ["Se", "3b", 0, 0, 0.5], ["Se", "9d", 0.5, 0, 0.5], ["S", "9e", 0.5, 0, 0]], "relaxed_in": "r²SCAN", "before_relaxation": {"source": "a calculated one from the Alexandria database", "space_group": "R-3m", "cell": {"a": 7.549, "c": 18.789}, "sites": [["Sc", "6c", 0, 0, 0.2599], ["Sc", "18h", 0.1645, 0.8355, 0.0737], ["P", "3a", 0, 0, 0], ["Se", "3b", 0, 0, 0.5], ["Se", "9d", 0.5, 0, 0.5], ["S", "9e", 0.5, 0, 0]]}}, "values": {"formation_energy_eV_per_atom": -1.951, "energy_above_hull_meV_per_atom": 27, "cohesive_energy_eV_per_atom": 5.36, "band_gap_eV": 0.0, "states_at_fermi_level_per_eV_per_atom": 0.48, "unenhanced_sommerfeld_coefficient_mJ_per_K2_per_mol_of_atoms": 1.13, "density_g_per_cm3": 4.34, "volume_Å3_per_atom": 19.18, "magnetic_order": "none", "dimensions_of_bonding": 3, "is_polar": false, "nearest_neighbours_Å": {"Sc–P": 2.55, "Sc–S": 2.58, "Sc–Se": 2.77}, "neighbours": {"Sc1": "3 S at 2.58 Å, 3 Se at 2.78 Å and 3 Sc at 3.54 Å [ScS₃Se₃ octahedron, angles 85 to 94°]", "Sc2": "1 P at 2.55 Å, 2 S at 2.59 Å, 3 Se (2 at 2.77 and 1 at 2.81 Å) and 3 Sc (2 at 3.50 and 1 at 3.54 Å) [ScPS₂Se₃ octahedron, angles 85 to 94°]", "P": "6 Sc at 2.55 Å", "Se1": "6 Sc at 2.81 Å", "Se2": "6 Sc (4 at 2.77 and 2 at 2.78 Å)", "S": "6 Sc (2 at 2.58 and 4 at 2.59 Å)"}, "lowest_mixture_of_other_formulas": [{"formula": "Sc2SeS", "space_group": "P6_3/mmc", "share_of_atoms": 0.75, "formation_energy_eV_per_atom": -2.017, "structure_is_by_analogy": true}, {"formula": "Sc2PSe", "space_group": "P6_3/mmc", "share_of_atoms": 0.25, "formation_energy_eV_per_atom": -1.861, "structure_is_by_analogy": true}], "energy_above_that_mixture_meV_per_atom": 27}, "notes_on_the_results": {"notes": ["Through its 3 Se and 3 S, Sc1 shares edges with 12 Sc, and corners with 6 Sc (Sc–S/Se–Sc 180°). Through its 1 P, 3 Se and 2 S, Sc2 shares edges with 12 Sc, and corners with 6 Sc (Sc–P/S/Se–Sc 180°).", "No lower state came from starting with parallel or opposed spins."]}, "run_times": {"relaxation_and_ground_state": ["The learned potential PET-MAD, first guess at the structure, which DFT may not use (16 atoms): 15 s on 4 vCPUs (AMD EPYC).", "r²SCAN single point, 9 runs (16 atoms): from 12 s (5×5×5 k-mesh, light settings) to 35 s (5×5×5 k-mesh, spin-polarised, light settings) on 4 vCPUs (AMD EPYC), summing to 3.2 min.", "r²SCAN single point, 3 runs: from 11 s (32 atoms, 64 k-points, spin-polarised, light settings) to 18 s (16 atoms, 9×9×9 k-mesh) on 16 vCPUs (AMD EPYC), summing to 40 s.", "r²SCAN relaxation (16 atoms, 5×5×5 k-mesh, 5 steps): 14 s on 16 vCPUs (AMD EPYC).", "r²SCAN single point with band energies (16 atoms, 196 k-points, bands at 101 k-points): 19 s on 16 vCPUs (AMD EPYC).", "Together these used 33 vCPU-minutes."]}}